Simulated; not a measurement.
{"material": "amorphous W₆₃Ti₁₉Al₁₈", "family": "amorphous metals", "design": {"base": "W", "second": "Ti", "second_percent": 19, "third": "Al", "third_percent": 18, "fourth": null, "fourth_percent": 0}, "nominal_atomic_percent": {"Al": 18.0, "Ti": 19.0, "W": 63.0}, "method": "The learned potential PET-MAD-S 1.6 cooled 6 melts of about 100 atoms (starting temperature 3000 to 3300 K) at 33 to 310 K/ps, with its pressure corrected to DFT's, to 45% of their starting temperature, and then to 300 K in a few ps. r²SCAN then relaxed each glass's atoms and volume at 0 K. So fast a quench leaves more disorder than a real glass has, and the composition may really crystallise or unmix. VASP then calculated the cells in r²SCAN at one k-point, without spin. A cell counts as relaxed if no force is over 0.15 eV/Å. For the moduli, our DFT code relaxed the atoms of each cell further, to a tolerance of 0.01 eV/Å, in r²SCAN at one k-point, at VASP's volume and with spin treated as in VASP. In the cells that gave moduli, no atom moved by more than 0.05 Å. Our DFT code then relaxed the atoms again under each of six strains, at ±1%. A cell gives no moduli if an atom then moves by over 0.15 Å. The cells that stay elastic may be stiffer than the others. A standard error from two or three cells can be far too small. One k-point is coarse for a metal, so a finer mesh could move the moduli either way. The moduli are Voigt's averages, an upper bound. Neighbours are counted within the mean of their solid-angle shells, and their means are over the atoms. The mean bond length is over all those pairs. The check against measurements used each kind of bond's median instead, and not this mean. The formation energy is from the elements' crystals and molecules, whose runs had their own cutoff and k-meshes, with no correction.", "check_against_measurements": {"summary": "Against measurements on amorphous metals, this method's mean error, and its root-mean-square error in a change, were: density 3% high and 9% (31 cases); Young's modulus 9% low and 17% (58 cases, and 2 with no value). Over amorphous materials of all sorts, they were 1% high and 2% for 50 bond lengths, and 1% high and 13% for 53 coordination numbers. No formation energy or thermal conductivity was compared. Magnetisations were compared almost only for alloys rich in Fe, Co and Ni. The spins start parallel, so a dilute alloy can keep a moment here and really be no ferromagnet, as Co₄₅Y₅₅ did, with 0.12 T. Moduli for which DFT relaxed the atoms under strain, as here, weren't compared with measurements. In those that were, a learned potential proposed how the atoms shift, which relaxes them less fully, and so gives stiffer values. So this record's method is probably further below measured moduli, on average, than that comparison shows.", "properties": {"density": {"bar": "missed, with an error in a change of 9%, against a bar of 5.5% and 80% for predicting no change", "least_change_taken_as_resolved": "10%"}, "Young's modulus": {"bar": "unchecked", "least_change_taken_as_resolved": "22%"}}}, "density_g_per_cm3": {"mean": 13.26, "standard_error": 0.027, "cells": 6}, "youngs_modulus_gpa": {"mean": 147.664, "standard_error": 3.27, "cells": 3}, "mean_coordination": {"mean": 12.64, "standard_error": 0.018, "cells": 6}, "mean_bond_length_angstrom": {"mean": 2.892, "standard_error": 0.002, "cells": 6}, "formation_energy_ev_per_atom": {"mean": 0.187, "standard_error": 0.007, "cells": 6}, "reuss_lower_bound_on_youngs_modulus_gpa": 133.92, "neighbours": {"Al": {"Al": {"number": 1.685, "median_distance_angstrom": 2.739}, "Ti": {"number": 2.685, "median_distance_angstrom": 2.829}, "W": {"number": 7.444, "median_distance_angstrom": 2.79}}, "Ti": {"Al": {"number": 2.544, "median_distance_angstrom": 2.829}, "Ti": {"number": 2.193, "median_distance_angstrom": 3.012}, "W": {"number": 8.386, "median_distance_angstrom": 2.924}}, "W": {"Al": {"number": 2.127, "median_distance_angstrom": 2.79}, "Ti": {"number": 2.529, "median_distance_angstrom": 2.924}, "W": {"number": 8.074, "median_distance_angstrom": 2.871}}}, "notes_on_the_results": {"remarks": ["3 of the 6 melts showed Bragg peaks at first, and ended amorphous only when cooled again, faster.", "Cell 1 gave no elastic constants. An atom moved by over 0.15 Å under a strain of 1%, which doesn't count as elastic.", "Cell 4 gave no elastic constants. An atom moved by over 0.15 Å under a strain of 1%, which doesn't count as elastic.", "Cell 5 gave no elastic constants. An atom moved by over 0.15 Å under a strain of 1%, which doesn't count as elastic."]}, "run_times": ["melt and quench on the learned potential PET-MAD-S 1.6, 6 runs (100 atoms): 4,669 to 12,686 s each on 4 vCPUs (AMD EPYC, Intel Xeon).", "tight r²SCAN relaxation in our DFT code, 6 runs (100 atoms): 25 to 75 s each on 16 vCPUs (AMD EPYC, Intel Xeon).", "r²SCAN relaxations in our DFT code at a strain of each sign, 23 runs (100 atoms): 48 to 174 s each on 16 vCPUs (AMD EPYC, Intel Xeon)."]}